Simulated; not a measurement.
{"formula": "MgCoRh2N", "space_group": "P4/mmm", "property": "altermagnetism and spin splitting", "method": {"name": "r²SCAN", "program": "dft", "known_error": "Its classing of a given order agreed with a second analysis for all 137 antiferromagnets in our tests, so it is as sure as the calculated order and structure."}, "notes": ["The remaining notes are on the crystal's structure and ground state.", "r²SCAN can give a metal moments that are too large, or that the real one lacks, and can choose the wrong order."], "caution": "The crystal's structure or ground state is in some doubt; see the notes after the results.", "structure": {"cell": {"a": 4.089, "c": 3.721}, "sites": [["Mg", "1a", 0, 0, 0], ["Co", "1c", 0.5, 0.5, 0], ["Rh", "2e", 0, 0.5, 0.5], ["N", "1d", 0.5, 0.5, 0.5]], "relaxed_in": "r²SCAN", "starting_structure": "a calculated one from the Alexandria database"}, "values": {"is_altermagnet": false, "largest_spin_moment_within_a_sphere_μB": 1.51}, "ground_state": {"method": "r²SCAN", "program": "dft", "energy_above_hull_meV_per_atom": 144, "magnetic_order": "antiferromagnetic", "kind_of_order_is_decided_in_this_method": false}, "notes_on_the_results": {"notes": ["In the calculated order, spins are parallel out to 3.72 Å, and opposed in half of the Co–Co pairs at 4.09 Å and in half at 5.53 Å. The real crystal's pattern can be another.", "It isn't an altermagnet, since a translation takes one spin's atoms to the other's, which makes the two spins' bands the same at every k-point. None of the orders that were searched is one.", "The remaining notes are on the crystal's structure and ground state.", "The magnetic order is undecided, since the lowest states are too close to rank with confidence.", "In its magnetic order, a distortion strains the crystal by up to 0.3%, which is averaged out in the structure that is given."]}}